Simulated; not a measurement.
{"formula": "Ca2Hf7O16", "space_group": "R-3", "property": "Seebeck coefficient against doping and temperature", "of": {"carriers": "holes"}, "method": {"name": "Boltzmann equation at a constant relaxation time, on r²SCAN's bands with spin–orbit coupling", "program": "The DFT code and BoltzTraP2 26.3.1", "known_error": "In our only tests with gaps over 1 eV in r²SCAN, on three oxides and TiCoSb, whose gaps reach 2.2 eV, it fell short of all 14 measured coefficients, typically by a third. Our checks add no k-points between the lines that a note describes, so a value can occasionally be off by several times what they show, above all where many bands cross near an edge, as in a supercell."}, "notes": ["Each mass is that of one parabolic band with as many holes and the same conductivity or Seebeck coefficient.", "While one sign of carrier conducts, the coefficient depends on how the relaxation time changes with energy, and not on its length. The second set of values has scattering in proportion to the density of states, which in doped crystals missed measurements by more, nearly always falling short, and sometimes had the wrong sign.", "Doping only moves the Fermi level in the static crystal's bands, which is crude at 10²¹ per cm³. Phonon drag and polarons are left out, and whether the crystal can be so doped or so heated isn't calculated.", "The remaining notes are on the crystal's structure and ground state.", "The gap in r²SCAN is typically 20 to 30% too narrow, by our tests."], "caution": "Some of these results are doubtful; see the notes after them.", "structure": {"cell": {"a": 6.327, "c": 26.355}, "sites": [["Ca", "6c", 0, 0, 0.3333], ["Hf", "3a", 0, 0, 0], ["Hf", "18f", 0.0016, 0.3725, 0.8859], ["O", "6c", 0, 0, 0.238], ["O", "6c", 0, 0, 0.4263], ["O", "18f", 0.0076, 0.2882, 0.9596], ["O", "18f", 0.0135, 0.2876, 0.1361]], "relaxed_in": "r²SCAN", "starting_structure": "a calculated one from the Materials Project"}, "values": {"net_doping_per_cm3": [1e+18, 1e+19, 1e+20, 1e+21], "seebeck_coefficient_microvolt_per_K": {"300 K": [672, 474, 277, 89], "600 K": [737, 539, 341, 148], "900 K": [781, 583, 385, 192]}, "seebeck_coefficient_with_scattering_by_density_of_states_microvolt_per_K": {"300 K": [656, 458, 263, 78], "600 K": [712, 513, 315, 112], "900 K": [741, 543, 344, 144]}, "seebeck_coefficient_by_axis_microvolt_per_K": {"a": {"300 K": [675, 477, 279, 88], "600 K": [731, 533, 334, 136], "900 K": [766, 568, 370, 173]}, "c": {"300 K": [602, 403, 209, 149], "600 K": [872, 675, 485, 335], "900 K": [934, 736, 537, 335]}}, "conductivity_over_relaxation_time_1e18_per_ohm_m_s": {"300 K": [0.0067, 0.067, 0.66, 6.4], "600 K": [0.0061, 0.061, 0.61, 5.7], "900 K": [0.0052, 0.052, 0.51, 4.7]}, "conductivity_over_relaxation_time_by_axis_1e18_per_ohm_m_s": {"a": {"300 K": [0.0096, 0.096, 0.96, 9.5], "600 K": [0.0088, 0.088, 0.87, 8.0], "900 K": [0.0071, 0.071, 0.7, 6.3]}, "c": {"300 K": [0.00073, 0.0072, 0.064, 0.31], "600 K": [0.00076, 0.0076, 0.077, 0.97], "900 K": [0.0013, 0.014, 0.14, 1.6]}}, "fermi_level_below_the_valence_band_top_eV": {"300 K": [-0.14, -0.08, -0.02, 0.08], "600 K": [-0.33, -0.21, -0.09, 0.06], "900 K": [-0.54, -0.37, -0.19, 0.02]}, "conductivity_mass_in_electron_masses": {"300 K": [4.2, 4.2, 4.3, 4.4], "600 K": [4.6, 4.6, 4.6, 5.0], "900 K": [5.4, 5.4, 5.5, 5.9]}, "seebeck_mass_in_electron_masses": {"300 K": [4.0, 4.0, 3.9, 3.1], "600 K": [3.3, 3.3, 3.3, 3.0], "900 K": [3.1, 3.1, 3.1, 3.0]}, "highest_power_factor_over_relaxation_time_1e10_W_per_m_K2_s": {"300 K": 6.8, "600 K": 13, "900 K": 17}, "doping_at_that_power_factor_per_cm3": {"300 K": 4e+20, "600 K": 7e+20, "900 K": 1e+21}, "seebeck_coefficient_at_that_power_factor_microvolt_per_K": {"300 K": 168, "600 K": 172, "900 K": 192}, "gap_of_these_bands_eV": 4.9}, "ground_state": {"method": "r²SCAN", "program": "dft", "energy_above_hull_meV_per_atom": 3, "magnetic_order": "none"}, "notes_on_the_results": {"notes": ["The bands have a gap of 4.90 eV, against a gap of 4.91 eV without spin–orbit coupling.", "Within 0.3 eV of their top, the valence bands have maxima at the zone-boundary point k = (0, 0, 1.5) (one valley), at Γ (one valley, 0.19 eV lower) and at Γ (one valley, 0.25 eV lower). Here k is in the reciprocal axes of the conventional cell. Valleys with a barrier of under 15 meV between them count as one. Where two bands cross, the interpolation can make the crossing look like a valley.", "The sums count the calculated bands' states within 1.2 eV of the band edges, with BoltzTraP2's limit on the Fermi function's argument (fd._FD_XMAX) set to 60. For the second set, our script finds the mean squared velocity at each energy in bins of 0.005 meV, on up to eight randomly shifted k-meshes.", "BoltzTraP2 interpolated the bands from 370 k-points that symmetry leaves distinct, and misses further points near the edges by about 1 meV. The crystal's lattice planes lie up to 8.8 Å apart, so each k-point near a band edge was put on a line of 16 across the zone, at right angles to those planes. As a check, the sums were repeated with lines of half as many, and with a Fourier series that is smoother from one line to the next, each time with other random shifts. That changes the given tables of Seebeck coefficients and conductivities by 4% or less, with a coefficient's size taken as at least 86 μV/K and at most 500.", "The values without an axis are for grains of all orientations side by side. It can conduct under 5% as well along c as it does at best, so the coefficient there is of little use.", "The highest power factor is sought among the dopings of 10¹⁷ to 10²¹ per cm³ that give the coefficient the carriers' own sign, and leave the Fermi level within 0.5 eV of the gap. At 900 K it is still rising at one of those limits."]}, "run_times": {"this_property": ["r²SCAN+SOC single point with band energies, 5 runs (25 atoms, 32 k-points): from 46 s (bands at 35 k-points) to 4.7 min (bands at 100 k-points) on 16 vCPUs, summing to 12 min.", "BoltzTraP2, band interpolation and Boltzmann transport, 3 runs (25 atoms, 22 bands): from 32 s (186 irreducible k-points) to 34 s (370 irreducible k-points) on 4 vCPUs (AMD EPYC), summing to 99 s.", "BoltzTraP2, band interpolation and search for valleys (25 atoms, 22 bands, 76 irreducible k-points): 2 s on 4 vCPUs (Intel Xeon).", "Together these used 3.4 vCPU-hours."]}}